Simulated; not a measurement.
{"film": "amorphous In–Ga–Zn oxide (In:Ga:Zn = 1:4:1)", "defect": "one added H", "series": "Added H atoms in amorphous In–Ga–Zn oxide (In:Ga:Zn = 1:4:1), from site to site", "method": "Plane-wave PAW DFT in our DFT code, at the one k-point (¼, ¼, ¼) and at the film's own fixed lattice. r²SCAN found the structures, with the middle of a smooth cutoff at 330 eV in the searches and then at 540 eV. HSE06, DD-PBE0 and HISS are single points at those structures, at 510 eV. DD-PBE0 has 1/ε∞ = 0.294 of exact exchange, by the film's calculated ε∞, and HISS is a double range-separated hybrid. An even number of electrons was relaxed without spin, and then tested for a lower magnetic state in r²SCAN, but in the hybrids only at saddles with a narrow gap. \"HSE06, relaxed\" is no single point, but has each structure converged again in HSE06. At each charge DFT relaxed starting structures about the site, and for a full shell that stayed there a learned potential proposed more. The lowest form at the site was taken, which needn't be the lowest in the cell. Where hops were searched, it then settled, step by step, into any lower minimum that it reaches with its electrons kept, either over less than 0.2 eV or, if that minimum is no hop away, by a way no higher than its lowest hop. Values are for the settled form unless they say otherwise. H was searched throughout one sphere, of radius 3.5 Å about an O, so its forms lie at different places. At +1 it's a hydroxyl. At −1 it was searched as H⁻ on metal, and separately as a hydroxyl beside two electrons that metals trap within 4.2 Å of the H, and a level takes the lower of those in each method unless it says otherwise. That second search mostly began by drawing two metals together as the O between them made way. It had no learned potential, hops or settling, so how fast its form arises is unknown, and charge 0 wasn't started from it. A formation energy has the Fermi level at the conduction edge, counts O from ½O₂ and H from ½H₂ at rest, and has Kumagai and Oba's correction for a charge's images. A level (q/q′) is the Fermi level at which those charges tie. Levels are counted from the same method's conduction edge in the perfect cell, with its atoms at rest, so a negative one is in the gap and a positive one in the band. That edge is at Γ, from a 2×2×2 mesh. Electrons that spread over more than a quarter of the atoms are the band's, and give no value. Atoms' shares and charges, lengths and harmonic wavenumbers are r²SCAN's. A free energy adds the ideal gas and three modes for each atom that comes or goes, and no other change in the film's vibrations or edges. To see whether the glass itself had relaxed, each full shell's form was undone, with any missing O put back in the best of up to 25 holes. A form one hop away wasn't, and may include such a gain. It's the end of one of the lowest few hops, and others may end lower. In, Ga and Zn count as bonded to O within 2.65, 2.35 and 2.5 Å, and to H within 2.45, 2.2 and 2.25. A bond to O is broken or made if it passes that by 0.15 Å on both sides. Coordinates are in Å from the O, the vacant site, the H or the middle of two H.", "film's_making": "The film is modelled by 8 cubic, periodic and stoichiometric cells of 174 atoms, with no surface and no hydrogen of their own. A learned potential cooled each from a melt, at 10 K/ps from 1,900 to 700 K, at no pressure. r²SCAN relaxed the cells to zero pressure, though a cube keeps a shear stress of about 1 GPa, and aged them: it put a vacancy (neutral, and +2) or a proton at each O, or a hydride beside each metal atom, relaxed, undid that and relaxed again, and kept any form that was over 0.04 eV lower with no O–O or metal–metal bond. A wider search can still find lower ones. A sputtered or ALD film isn't made so, and its structure may differ.", "known_errors": "At 34 sites r²SCAN's search was repeated with twice the effort and another seed. Of their 60 forms, 49 kept their energy within 0.05 eV. Seven came out lower, by up to 0.4 eV (about 30% of r²SCAN's gap), and four higher, by up to 0.75. Forms in five compositions were relaxed again in cells eight times as large, in r²SCAN at the lower cutoff and with no new search. Some bare vacancies then gave their electrons to the band, and fell by 0.4 to 1.5 eV (30% of r²SCAN's gap or more), so the small cell can hold forms that a film wouldn't. They were all three neutral ones whose filled level lay within 0.3 eV of the conduction edge, three of 13 from there to 0.7, and seven of nine at +1 within 0.6, but none of 13 deeper forms. With electrons kept at the defect, 39 levels moved by 0.05 eV (root mean square; 4% of that gap), and 81 formation energies by 0.06, but 20 others, in which more than five atoms move over 0.5 Å, by 0.18 (15%). At the same structures, 16 r²SCAN levels differed in VASP by 0.04 eV, and 40 formation energies by 0.07 (root mean squares; 3 and 5% of the gap). From each method's conduction edge, 29 levels lay on average 0.57 eV higher in r²SCAN than in the RPA with G₀W₀'s edge, and 0.40 higher in HSE06 (19 and 14% of G₀W₀'s gap). DD-PBE0's and HISS's differed from the RPA's by 2 and 5% of it (root mean squares), though their gaps are 17% wider. Those tests were made before the hydroxyl was searched at −1. With about twice the starts its energy stayed within 0.05 eV at 17 of 24 sites, fell at six, by up to 0.3 eV (about 25% of r²SCAN's gap), and rose at one, by 0.4. A site then also starts from the whole cell's other minima, which lowered about one in eight, by a median of 0.3 eV and up to 1.2. Others may be missed by as much. In cells eight times as large, 20 forms with two electrons trapped beside one H were relaxed again too. Five of the nine whose filled level lay over r²SCAN's conduction edge or within 0.3 eV of it gave them to the band, but none of 11 deeper ones. With their electrons kept, their levels moved by 0.05 eV (root mean square; 3% of r²SCAN's gap). With the hydroxyl, 13 r²SCAN levels differed in VASP by 0.02 eV (2% of the gap), and 11 lay on average 0.57 eV over the RPA's, HSE06's 0.36 over, DD-PBE0's 0.04 under and HISS's 0.06 over (19, 12, 1 and 2% of G₀W₀'s gap). The correction for images puts its whole charge at the H, which by a model of two point charges lowers its level by about 0.02 eV.", "lab_check": "We found no measured thermodynamic level or formation energy of this defect in an amorphous film, so those and their trends with composition are unchecked. r²SCAN and HSE06 make H a shallow donor in crystalline ZnO, In₂O₃ and β-Ga₂O₃, as H or muonium is observed to be, while DD-PBE0 and HISS put its (+1/−1) level 0.3 eV under β-Ga₂O₃'s conduction edge. In dense amorphous InGaZnO₄ each method makes the lowest H⁺ stabler than the lowest H⁻ up to the conduction edge, in all eight cells, and in HSE06 no neutral atom was stable at any of 58 sites, as measured carriers and muons imply. A hydroxyl beside two trapped electrons, which was searched after that check, is stabler than the cell's lowest H⁺ at the edge in one of them in DD-PBE0 and HISS, and in none in r²SCAN or HSE06. With no bar set, H⁻'s filled level there (at the 50 or so sites where it stood out from the valence band) was on average 27% shallower in HSE06 than a measured state that grows with H but may be OH's, and 3 to 6% deeper in HISS and DD-PBE0. Five of hydrogen's harmonic wavenumbers in crystalline ZnO and In₂O₃ were 5.3% from measured ones in r²SCAN (root mean square, with the stretches' anharmonicity taken out), which just misses our bar of 5%. HSE06's gap of amorphous InGaZnO₄ is 21% under measured ones, and DD-PBE0's and HISS's are 8 to 9% over.", "cell": {"atoms": "In12 Ga48 Zn12 O102", "side_Å": 12.86, "film's_density_g/cm³": 5.53}, "site": "cell 5, site 136, an O that was chosen at random, apart from its cell's others", "cell's_gap_eV": {"r²SCAN": 1.69, "HSE06": 2.87, "DD-PBE0": 4.02, "HISS": 3.81, "HSE06, relaxed": 2.9}, "calculated_static_permittivity_in_the_correction": 11.9, "charges": [{"charge": "+1", "starting_structures": "66, of which 18 went to another place or bonding", "hydrogen_is": "a hydroxyl", "hydrogen": [{"nearest_O_Å": 1.008, "next_O_Å": 1.56, "between_those_O_Å": 2.56, "nearest_O's_metals": "Ga at 1.83 Å (4 O), Zn at 2.01 Å (5 O)", "Bader_charge_e": 0.63}], "from_the_chosen_site_Å": 3.05, "film's_change": {"furthest_move": "O by 0.30 Å", "bonds_broken": "1 Zn–O"}, "atoms_within_3.5_Å_xyz": "H 0.00 0.00 0.00; O -0.71 -0.61 -0.37; O 1.23 0.88 0.39; Ga -2.18 -0.25 0.66; Ga 2.32 -0.24 -0.52; Zn 0.00 0.61 -2.43; O 1.35 -0.85 -2.00; Zn -0.10 -2.24 -1.39; O 2.38 -1.64 0.68; O -1.23 2.12 -1.79; O -2.52 1.53 0.80; Ga 1.49 2.63 0.71; O -1.84 -0.63 2.47; Zn 2.06 -0.63 2.45", "H's_wavenumbers_cm⁻¹": [2839, 1374, 915], "formation_energy_eV": {"r²SCAN": -0.59, "HSE06": -0.4, "DD-PBE0": 0.06, "HISS": -0.07, "HSE06, relaxed": -0.38}, "of_which_the_images'_correction_in_r²SCAN_eV": 0.13, "to_add_for_a_free_energy_eV": {"for its H, against 0.05 bar of H₂": {"100 °C": 0.44, "250 °C": 0.56}}}, {"charge": "0", "searched_without": "any start from the hydroxyl beside trapped electrons, which with one electron may be a form too, and the lowest", "starting_structures": "2, of which 2 gave electrons to the conduction band", "no_form": "r²SCAN found none here, and the hybrids weren't tried."}, {"charge": "−1", "searched_as": "H⁻ on metal", "starting_structures": "45, of which 15 went to another place or bonding and 4 gave electrons to the conduction band", "hydrogen_is": "H on metal", "hydrogen": [{"nearest_O_Å": 2.271, "its_metals": "Ga at 1.66 Å (4 O), Ga at 1.76 Å (4 O)", "Bader_charge_e": -0.47}], "from_the_chosen_site_Å": 3.25, "film's_change": {"furthest_move": "O by 0.60 Å", "move_over_0.5_Å": "1 O", "bonds_made": "1 Zn–O"}, "atoms_within_3.5_Å_xyz": "H 0.00 0.00 0.00; Ga -0.70 1.24 0.85; Ga 0.69 -1.51 -0.59; O -1.82 -0.38 1.31; O 0.63 2.15 -0.43; O 1.35 -1.59 1.24; O 1.79 -0.46 -1.66; O -0.96 -1.92 -1.35; Ga 1.06 1.28 -2.05; Zn -0.52 -1.47 2.23; In -2.76 -1.27 -0.60; O -2.12 2.26 0.14; O -0.45 0.69 -2.99; O 2.33 1.31 1.80; O -0.21 2.11 2.45; Ga 2.84 -0.45 1.62; Ga 2.24 2.53 0.42", "H's_wavenumbers_cm⁻¹": [1763, 1055, 601], "highest_filled_Kohn–Sham_level_with_over_8%_on_H,_where_near_or_over_the_valence_edge_eV": {"r²SCAN": -1.38, "HSE06": -2.35, "DD-PBE0": -3.44, "HISS": -3.19, "HSE06, relaxed": -2.32}, "formation_energy_eV": {"r²SCAN": 1.51, "HSE06": 1.37, "DD-PBE0": 0.91, "HISS": 1.09, "HSE06, relaxed": 1.34}, "of_which_the_images'_correction_in_r²SCAN_eV": 0.11, "a_lower_form_one_hop_away": {"hop": "from H on metal to a hydroxyl", "barrier_in_r²SCAN_eV": 0.34, "formation_energy_eV": {"r²SCAN": 1.12, "HSE06": 0.92, "DD-PBE0": 0.5, "HISS": 0.82, "HSE06, relaxed": 0.87}}, "to_add_for_a_free_energy_eV": {"for its H, against 0.05 bar of H₂": {"100 °C": 0.33}}}, {"charge": "−1", "searched_as": "a hydroxyl beside two trapped electrons", "starting_structures": "98, of which 35 gave electrons to the conduction band, 19 went to another place or bonding and 3 trapped their charge elsewhere in the film", "hydrogen_is": "a hydroxyl", "hydrogen": [{"nearest_O_Å": 0.969, "next_O_Å": 2.32, "between_those_O_Å": 2.8, "nearest_O's_metals": "Ga at 2.08 Å (6 O), In at 2.11 Å (5 O), In at 2.46 Å (5 O)", "Bader_charge_e": 0.56}], "trapped_electrons": {"of_the_highest_filled_level": "Ga with 3 O has 25% (and gains 0.72 e), In with 5 O has 16% (and gains 0.44 e)", "closest_of_those_metals": "Ga–In at 2.56 Å, against 3.43 in the perfect film"}, "from_the_chosen_site_Å": 2.48, "film's_change": {"furthest_move": "Zn by 1.86 Å", "move_over_0.5_Å": "3 Zn, 1 Ga and 2 O", "bonds_broken": "2 Ga–O and 4 Zn–O", "bonds_made": "2 Ga–O and 3 Zn–O"}, "atoms_within_3.5_Å_xyz": "H 0.00 0.00 0.00; O 0.38 0.87 0.19; O -0.19 -1.20 1.98; O -1.26 -1.88 -0.64; In 1.32 0.33 2.00; O -1.43 1.00 -1.70; Ga -1.23 2.18 -0.04; O -2.04 0.92 1.28; Ga -1.54 -0.80 -2.11; In 0.95 1.46 -2.14; In -2.16 -1.23 1.19; O 3.01 -0.13 0.95; O 0.29 3.08 -0.95; Ga 2.27 -0.73 -2.25", "H's_wavenumbers_cm⁻¹": [3677, 996, 741], "trapped_electrons'_Kohn–Sham_level_eV": {"r²SCAN": -0.92, "HSE06": -1.63, "DD-PBE0": -2.66, "HISS": -2.27, "HSE06, relaxed": -1.69}, "formation_energy_eV": {"r²SCAN": 0.38, "HSE06": 0.06, "DD-PBE0": -0.44, "HISS": -0.31, "HSE06, relaxed": 0.03}, "of_which_the_images'_correction_in_r²SCAN_eV": 0.1, "relaxed_at_+1,_in_r²SCAN_at_the_lower_cutoff": {"over_the_form_given_at_+1_eV": 0.22, "film's_furthest_atom_from_its_first_place_Å": 1.83}}], "level_(+1/−1)_from_the_conduction_edge_eV": {"r²SCAN": 0.48, "HSE06": 0.23, "DD-PBE0": -0.25, "HISS": -0.12, "HSE06, relaxed": 0.21}, "that_level_with_each_form_at_−1_eV": {"searched as H⁻ on metal": {"r²SCAN": 1.05, "HSE06": 0.89, "DD-PBE0": 0.43, "HISS": 0.58, "HSE06, relaxed": 0.86}, "searched as a hydroxyl beside two trapped electrons": {"r²SCAN": 0.48, "HSE06": 0.23, "DD-PBE0": -0.25, "HISS": -0.12, "HSE06, relaxed": 0.21}}, "that_level_with_the_lower_forms_one_hop_away_eV": {"r²SCAN": 0.48, "HSE06": 0.23, "DD-PBE0": -0.25, "HISS": -0.12, "HSE06, relaxed": 0.21}, "stable_charge_at_the_conduction_edge,_before_any_hop": {"r²SCAN": "+1", "HSE06": "+1", "DD-PBE0": "−1", "HISS": "−1", "HSE06, relaxed": "+1"}, "those_methods_agree_on_it": false, "notes": ["In the second form at −1, the film doesn't go back once the defect is undone, but in r²SCAN stays 0.06 eV over where it began."], "note_on_the_runs": "A run of rough relaxations has up to four, with the time of all and the steps of the longest.", "run_times": ["rough r²SCAN relaxations of a search, in our DFT code, 61 runs (174 to 175 atoms): 72 to 1,875 s each on 4 vCPUs (AMD EPYC, Intel Xeon).", "relaxations with a learned potential, and not DFT, 2 runs (175 atoms): 5 to 7 s each on one shared H100.", "r²SCAN relaxation and single point, in our DFT code, 5 runs (174 to 175 atoms): 137 to 595 s each on 8 vCPUs (AMD EPYC, Intel Xeon).", "single points in HSE06, DD-PBE0, HISS, with the search for lower states, in our DFT code, 4 runs (174 to 175 atoms): 41 to 55 s each on one H100.", "HSE06 relaxation and single point, in our DFT code, 4 runs (174 to 175 atoms): 23 to 38 s each on one H100.", "r²SCAN force constants by finite differences, in our DFT code, 3 runs (175 atoms): 518 to 1,034 s each on 8 vCPUs (Intel Xeon).", "the molecule H₂ in each method, in our DFT code (2 atoms): 68 s on one H200.", "single points in r²SCAN, HSE06, DD-PBE0, HISS, with the search for lower states, in our DFT code (174 atoms): 129 s on one H100.", "single points in HSE06, with the search for lower states, in our DFT code (174 atoms): 39 s on one H100."]}